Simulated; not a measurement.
{"material": "amorphous Sb₁₈As₈Te₄₇Se₂₇", "nominal_atomic_percent": {"As": 8.0, "Sb": 18.0, "Se": 27.0, "Te": 47.0}, "how_its_cells_were_made": "A learned potential (a NEP) cooled 6 melts of about 100 atoms (starting temperature 1200 K) at 0.7 K/ps, under 0.3 GPa, and another, PET-MAD, annealed them. VASP, in r²SCAN+rVV10 without spin, then relaxed each glass's atoms and volume at 0 K. The melts were cooled under a load, which was chosen to bring six trial glasses near their measured densities. So fast a quench leaves more disorder than a real glass has, and the composition may really crystallise or unmix.", "cell": "Number 1 of 6. One cell's values scatter about the glass's.", "atoms_in_the_cell": {"As": 8, "Sb": 18, "Se": 27, "Te": 47}, "structure": {"method": "A learned potential's quench, last relaxed in r²SCAN+rVV10 by our DFT code.", "cubic_cell_side_angstrom": 14.966, "positions_angstrom": {"As": [[4.23, 1.66, 10.18], [7.0, 0.65, 1.78], [12.88, 3.27, 7.14], [10.03, 8.57, 11.85], [3.09, 7.38, 9.48], [11.54, 13.72, 2.24], [1.7, 13.41, 14.43], [13.18, 14.32, 9.24]], "Sb": [[1.08, 14.64, 6.69], [6.84, 14.58, 8.46], [13.09, 11.64, 11.85], [2.77, 11.39, 2.72], [9.18, 5.91, 14.49], [12.63, 5.3, 11.52], [12.47, 8.75, 14.95], [5.56, 3.65, 0.37], [0.51, 5.99, 7.7], [2.26, 5.6, 13.84], [3.8, 8.87, 0.16], [7.49, 12.18, 5.3], [5.98, 6.17, 12.01], [10.42, 5.38, 5.17], [10.34, 11.37, 9.09], [0.82, 8.85, 4.94], [3.2, 11.64, 6.7], [0.7, 2.87, 10.04]], "Se": [[4.67, 9.63, 2.46], [13.41, 7.39, 12.94], [0.6, 7.3, 1.81], [12.65, 4.03, 4.83], [12.97, 2.25, 10.13], [0.77, 12.16, 5.9], [3.56, 6.42, 1.03], [9.98, 14.7, 8.66], [12.91, 11.86, 8.76], [12.88, 5.71, 8.0], [1.57, 11.6, 12.77], [10.47, 11.46, 11.77], [0.33, 5.24, 11.02], [13.06, 14.22, 11.65], [3.7, 12.61, 0.59], [4.24, 0.23, 8.26], [9.6, 6.05, 11.94], [0.63, 14.26, 9.22], [2.69, 0.15, 13.06], [13.34, 12.89, 3.6], [7.76, 3.33, 13.77], [5.22, 1.03, 0.28], [3.26, 9.23, 5.77], [4.4, 12.59, 4.49], [4.2, 4.17, 12.76], [6.63, 6.66, 14.53], [0.39, 3.21, 7.37]], "Te": [[10.19, 1.81, 10.02], [0.91, 6.05, 4.9], [14.61, 8.9, 7.64], [6.73, 10.63, 13.48], [6.12, 3.92, 7.75], [3.87, 8.09, 11.89], [13.22, 12.15, 14.7], [9.06, 1.3, 14.86], [7.79, 9.04, 6.05], [8.64, 14.48, 12.69], [9.66, 8.76, 0.08], [1.4, 3.35, 0.42], [1.74, 9.71, 9.27], [7.35, 0.18, 5.75], [7.5, 9.11, 11.29], [12.44, 2.94, 13.18], [12.77, 3.62, 0.9], [5.43, 7.88, 8.25], [4.29, 0.62, 4.3], [10.59, 8.43, 9.24], [6.65, 11.74, 7.95], [14.83, 1.73, 3.74], [4.35, 3.48, 3.86], [9.81, 6.9, 2.8], [4.79, 6.08, 6.14], [7.17, 6.86, 4.41], [11.81, 7.63, 6.19], [7.21, 12.92, 1.45], [6.98, 3.69, 3.02], [0.63, 1.7, 13.31], [9.52, 13.06, 14.91], [8.07, 5.75, 8.54], [6.73, 2.48, 10.24], [3.34, 3.87, 8.96], [10.37, 0.76, 3.59], [10.35, 12.2, 5.81], [10.4, 9.68, 4.43], [9.81, 3.63, 7.84], [1.85, 0.12, 2.81], [3.35, 12.13, 10.98], [12.97, 10.36, 3.11], [10.31, 3.21, 2.15], [12.96, 7.23, 2.36], [13.45, 0.44, 5.88], [0.98, 9.46, 0.39], [5.69, 12.86, 12.23], [12.98, 14.88, 0.36]]}}, "density": {"method": "The volume that VASP's r²SCAN+rVV10 gave after the learned potential's quench.", "known_error": "It was about 4% under the measured density in 32 chalcogenide glasses and films.", "g_per_cm3": 5.41}, "thermal_conductivity": {"method": "Calculated by the harmonic theory of Allen and Feldman, in r²SCAN+rVV10 without spin, by our plane-wave PAW DFT code. That relaxed the cell's atoms again at its volume, to 0.003 eV/Å, and found its force constants by perturbation theory, at 300 eV and Γ. They were interpolated to 4×4×4 wavevectors. The long-ranged forces of the Born charges are left out in this cell, and the levels there are smeared by 0.05 eV. A mode's diffusivity sums its couplings to the others by the heat flux, and we gave that sum's delta function a Gaussian's standard deviation of 0.29 meV, which is four spacings of the lower half of the modes. The modes have Bose–Einstein statistics, and the structure is frozen at every temperature. Anharmonicity, the long free paths of sound waves, any electrons' heat and a film's interfaces are left out.", "known_error": "It usually reads low, and it failed its check on changes. For about 35 chalcogenide glasses and films at room temperature, it gave a median of about 0.75 of the measured value, and 0.6 to 1.15 for eight in ten. Most bulk selenides read about 0.7, as did Ge₂Sb₂Te₅, the best-measured film, while one laboratory's films and two Te-rich glasses mostly read high. It followed the changes among bulk Ge–Ga–Se glasses, but among like tellurides it did worse than assuming none. Other temperatures are unchecked, and many such glasses soften or crystallise below 600 K.", "cautions": ["Some of these results are doubtful; see the notes after them."], "at_300_k_w_per_m_k": 0.145, "along_x_y_and_z_at_300_k_w_per_m_k": [0.151, 0.144, 0.139], "by_temperature_w_per_m_k": {"100 K": 0.135, "150 K": 0.141, "200 K": 0.143, "250 K": 0.144, "300 K": 0.145, "400 K": 0.145, "500 K": 0.146, "600 K": 0.146}, "notes_on_the_results": {"cautions": ["In this cell, some interpolated modes away from Γ are imaginary, and are left out.", "Its response to a field was very uneven, or off by over 10% by the program's estimate, so it was run again without the field."]}}, "run_times": ["r²SCAN+rVV10 relaxation, perturbation theory with a field and Allen–Feldman sums in our DFT code (100 atoms): 3,193 s on 16 vCPUs (AMD EPYC).", "r²SCAN+rVV10 relaxation, perturbation theory and Allen–Feldman sums in our DFT code (100 atoms): 3,650 s on 16 vCPUs (AMD EPYC)."]}